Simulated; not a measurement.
{"formula": "Zr4CoBi", "space_group": "P2_1/m", "property": "optical response and colour of a metal", "method": {"name": "r²SCAN", "program": "dft", "known_error": "In our tests on 21 metals, its reflectance near 633 nm missed the measured one by 4 percentage points in the median, but by 19 to 28 in copper, TiN and AuAl₂, and in an earlier test by 38 in VN."}, "notes": ["The spectrum is that of independent particles, without local fields or spin–orbit coupling. The free electrons' damping isn't calculated, but taken as 0.1 eV. The transitions between bands are smeared by 0.1 eV, and their lifetimes, which would smooth peaks and dips, are left out.", "A reflectance is a flat surface's at normal incidence, and the colour is that of its mirror reflection in daylight. They and ε are means over polarisations. The film is free-standing and has that mean ε, and the sunlight is AM1.5G. The sphere is far smaller than the wavelength, and a value for a range is a mean over photon energy.", "The lowest plasmon is taken as the first energy at which ε₁ rises through zero with an ε₂ under 2, or under 5 if that zero is sharp. The strongest peak of energy loss can lie far higher. Over 8 eV ε₁ often grazes zero, so the plasmon can be many eV wide, and another zero could have counted. Its energy hasn't been tested against measurement.", "The remaining notes are on the crystal's structure and ground state.", "r²SCAN puts the magnetic metals Cr, Fe and Co too low in energy beside many of their compounds, so one that has been made can seem unstable, most of all where that element is among its competing phases."], "structure": {"cell": {"a": 5.665, "b": 6.173, "c": 7.667, "beta": 97.21}, "sites": [["Zr", "2e", 0.1031, 0.25, 0.0525], ["Zr", "2e", 0.8591, 0.25, 0.6616], ["Zr", "4f", 0.3797, 0.5041, 0.79], ["Co", "2e", 0.6749, 0.25, 0.9505], ["Bi", "2e", 0.2802, 0.25, 0.4395]], "relaxed_in": "r²SCAN", "starting_structure": "a calculated one from the Alexandria database"}, "values": {"unscreened_plasma_energy_of_free_electrons_eV": 1.83, "least_unscreened_plasma_energy_over_polarisations_eV": 1.5, "polarisation_of_plasmon_and_onset": "in the direction in which the crystal conducts best", "lowest_plasmon_eV": 15.89, "interband_onset_eV": null, "reflectance_percent": {"450 nm": 50, "550 nm": 51, "633 nm": 51, "650 nm": 51}, "permittivity_at_633_nm": {"ε1": 7.1, "ε2": 22}, "interband_ε2": {"0.5 eV": 50, "0.75 eV": 35, "1 eV": 33, "1.25 eV": 28, "1.5 eV": 27, "2 eV": 22, "3 eV": 17, "5 eV": 12}, "colour_CIELAB": {"L*": 77, "a*": 1, "b*": 1, "C*": 1}, "sunlight_absorbed_by_an_opaque_piece_percent": 46, "daylight_through_a_10_nm_film_percent": 21, "width_of_hyperbolic_range_eV": 0.0, "absorption_of_a_small_sphere_in_water_um2_per_um3": {"400 to 700 nm": 12, "700 to 1350 nm": 4.4}, "mean_interband_ε2_from_800_to_2500_nm": 33}, "ground_state": {"method": "r²SCAN", "program": "dft", "energy_above_hull_meV_per_atom": 80, "magnetic_order": "none"}, "notes_on_the_results": {"notes": ["The free electrons' plasma energy is 1.83 eV (2.2 along b, 1.7 at 47° from a and 1.5 at 39° from c). The plasmon is given for light polarised in the direction in which the crystal conducts best. That polarisation's ε₁ first rises through zero at 0.59 eV, but with an ε₂ of 43 that is too damped to count as a plasmon. The lowest zero that is sharp, or has little loss, is the plasmon at 15.89 eV.", "For light polarised in the direction in which the crystal conducts best, the ε₂ of the transitions between bands is already over 1 at 0.3 eV, the lowest energy that is looked at, so no onset is given. A clear window, in which it stays under 1 just above the plasmon, is looked for only where the plasmon lies under 5 eV.", "The absorption of a small sphere of it in water has no strong, clear peak between 0.5 and 5 eV, but rises to 47 μm² per μm³ by 5 eV. The sphere's plasmon needs ε₁ near −3.5 and a small ε₂.", "From 3.15 eV to 3.74 eV, ε₁ is negative for one polarisation and positive for another, and that is the widest of several such stretches. But to count as hyperbolic it has to be larger in size than ε₂ in both, and no such range is 0.05 eV wide. Within that stretch it comes nearest at 3.54 eV, where ε is −1.9 + 16i perpendicular to the bc plane and 2.4 + 18i along c."]}, "run_times": {"this_property": ["r²SCAN single point with independent-particle optics (12 atoms, 224 k-points, 207 bands, k·p interpolation between the k-points): 1.9 min on 16 vCPUs (Intel Xeon)."]}}